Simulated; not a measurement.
{"formula": "Ba2VN3", "space_group": "Cmce", "property": "point defect", "of": {"defect": "Si on N's site", "site": ["N", "8f", 0, 0.0961, 0.3658]}, "method": {"name": "r²SCAN supercell at one k-point, searched from several starting structures in PBEsol, relaxed in VASP, given its energies by single points in our DFT code, corrected for its size, and set against HSE06's band edges", "program": "VASP 6.6.1 for the supercells' structures, with our DFT code for their energies, our DFT code for the band edges and the permittivity, and pydefect 0.10.1 for the correction", "known_error": "Twenty-four acceptors' levels were 0.26 eV from measured ones on average, and mostly too deep; formation energies were 0.5 eV off for Schottky and Frenkel pairs, nearly all in halides, and a like calculation of neutral oxygen vacancies was 0.8 eV off. All those tests but the oxygen vacancies' had VASP's energies for the supercells, and not our DFT code's. The cells weren't relaxed again in our DFT code, which would usually change the energies only slightly. A capture's relaxation and emission peak are more sensitive to that."}, "notes": ["N₂ is taken as no richer than at 1000 K and 1 bar, and all else is at 0 K.", "Each charge's spin was chosen at a k-point that splits degenerate levels, and in PBEsol unless another came close there, so a higher one may be the true one. Only the nearest neighbours are listed, so longer bonds may be left out. HSE06 often makes so wide a gap too narrow, by a few tenths of an eV or, in the widest, by over 2 eV, so levels may lie further from one edge or both than is given, and one just inside the true gap may be missed. The edges' error also passes into the formation energies of charged states, and of those with a shallow or localised carrier.", "The remaining notes are on the crystal's structure and ground state.", "The gap in r²SCAN is typically 20 to 30% too narrow, by our tests."], "caution": "The crystal's structure or ground state is in some doubt; see the notes after the results.", "structure": {"cell": {"a": 5.885, "b": 11.576, "c": 12.998}, "sites": [["Ba", "8f", 0, 0.0558, 0.1456], ["Ba", "8f", 0, 0.1411, 0.5775], ["V", "8f", 0, 0.245, 0.3321], ["N", "8e", 0.25, 0.277, 0.25], ["N", "8f", 0, 0.0961, 0.3658], ["N", "8f", 0, 0.1665, 0.9426]], "relaxed_in": "r²SCAN", "starting_structure": "a calculated one from the Materials Project"}, "values": {"host_band_gap_eV": 2.4, "stable_charges": null, "transition_levels": [{"charges": "+3/+2", "above_valence_band_eV": null, "below_conduction_band_eV": null}, {"charges": "+2/+1", "above_valence_band_eV": null, "below_conduction_band_eV": null}, {"charges": "+1/0", "above_valence_band_eV": null, "below_conduction_band_eV": null}, {"charges": "0/-1", "above_valence_band_eV": null, "below_conduction_band_eV": null}], "formation_energy_with_fermi_level_at_valence_band_top_eV": {"+3": null, "+2": null, "+1": null, "0": 2.63, "-1": 4.22}, "formation_energy_with_fermi_level_in_mid_gap_eV": null, "growth_for_these_energies": {"favours_the_defect": "most", "chemical_potentials_from_elements_at_0_K_eV": {"Si": -0.78, "N": -2.21}, "in_equilibrium_with": ["solid Ba₃Si₂ (structure by analogy)", "solid BaSiN₂ from the Materials Project", "solid V₁₀Si₆N (structure by analogy)"]}, "unpaired_electrons": {"+3": null, "+2": null, "+1": null, "0": 1, "-1": 0}, "capture_of_a_carrier": {"charge_before": -1, "captures": "hole", "zero_phonon_line_eV": 1.59, "relaxation_energy_eV": 0.33, "mean_phonon_energy_meV": 57, "huang_rhys_factor": null, "classical_barrier_to_nonradiative_capture_eV": null, "emission_peak_if_radiative_eV": 1.25, "emission_width_at_300_K_eV": 0.36}}, "ground_state": {"method": "r²SCAN", "program": "our DFT code", "energy_above_hull_meV_per_atom": 0, "magnetic_order": "none"}, "notes_on_the_results": {"notes": ["Charges from +3 to −1 were calculated, in a supercell of 72 atoms whose images lie 10.6 Å apart. There, at one mean-value k-point, away from Γ, VASP relaxed 19 defect structures with PBEsol, and then, with r²SCAN, the best at each charge that the defect held. A relaxation stops, often at its first step in the second functional, once it is predicted to gain under 4 meV more in the first or 8 meV in the second, and that gain is counted. One that runs out of steps may have up to 50 meV left. The size correction (after Kumagai and Oba) uses a static permittivity of 18 to 26 by axis. Of three sites it is on the one that is lowest at a charge of −1, by 0.13 and 0.18 eV in PBEsol. Its other charges were started only there, and on another site its levels may differ.", "Aligned by the mean electrostatic potential, HSE06's valence-band top lies 0.40 eV below r²SCAN's, and its conduction-band bottom 0.26 eV above r²SCAN's, whose gap is 1.75 eV with the supercell's settings. Unless it is said below, a deep level stays put while those edges move, so its depth changes by that edge's shift.", "The formation energies and levels are from single points in our DFT code with r²SCAN, at the same k-point, on the structures that VASP relaxed: the perfect cell's and the defect's at charges of +3, +2, +1, 0 and −1, and also as the trapped hole distorts it. The elements' energies are our DFT code's too, as the chemical potentials are. The structures, the spins, the orbitals that decide which states count and the relaxation that follows a capture are VASP's. So are r²SCAN's own gap and band edges above.", "At a charge of −1, it has 1 V at 2.27 Å and 5 Ba at 2.96 to 3.14 Å, where N had 1 V at 1.78 Å and 5 Ba at 2.80 to 2.98 Å. At a charge of 0, with one unpaired electron and 42% of the atoms' spin on one Si, it has 1 V at 2.32 Å and 5 Ba at 2.96 to 3.21 Å, where N had 1 V at 1.78 Å and 5 Ba at 2.80 to 2.98 Å. At a charge of +1, with two unpaired electrons and 38% of the atoms' spin on one Si, it has 1 V at 2.35 Å and 5 Ba at 3.00 to 3.23 Å, where N had 1 V at 1.78 Å and 5 Ba at 2.80 to 2.98 Å. At a charge of +2, with one unpaired electron and 59% of the atoms' spin on one Si, one N and one V, it has 1 N at 1.80 Å, where N had 1 V at 1.78 Å (of which 1 V is now 2.27 Å away), and lies 0.5 Å off the site, and one V atom has moved 0.9 Å away from the defect's site. At a charge of +3, it has 1 N at 1.72 Å, where N had 1 V at 1.78 Å (of which 1 V is now 2.24 Å away), and lies 0.7 Å off the site, and one V atom has moved 0.9 Å away from the defect's site.", "At a charge of −1 the defect can capture a hole from the valence-band top, which frees 1.59 eV. The atoms then move, by 1.9 amu^½ Å in mass-weighted distance, and give 0.33 eV to phonons, so the emission peaks at 1.25 eV. Of that relaxation, 0.18 eV is the correction for the cell's size, mostly for the ions' polarisation beyond it. The motion and its forces are only those within the cell. By the forces that set off that motion, the phonons' mean energy is 57 meV. That makes the band 0.33 eV wide at half its height in the cold, and 0.36 eV at 300 K. The classical barrier to capture and the Huang–Rhys factor are too sensitive to the small forces that were left on the initial structure to be given. Any error in HSE06's gap passes into these energies. Stiff modes rule the phonons' mean energy, so a Huang–Rhys factor made from it would be a lower bound. In our tests in GaN, this method's emission peaks were 0.15 to 0.9 eV too low.", "With two or more holes, this defect may have a lower structure than the search found, since the atoms around it can then bond or move in more ways than were tried. So the values that this is likeliest to change aren't given, and the others are for the structures that were found.", "The remaining notes are on the crystal's structure and ground state.", "Learned potentials relaxed some other structures of this formula and put them higher, and DFT didn't calculate them, so one may still be lower."]}, "run_times": {"this_property": ["Our DFT code, r²SCAN single point (24 atoms, 24 k-points): 13 s on 4 vCPUs (AMD EPYC).", "Our DFT code, HSE06 single point with band energies (24 atoms, 24 k-points, bands at 1 k-point): 3.1 min on 16 vCPUs (AMD EPYC).", "Our DFT code, r²SCAN single point with band energies (24 atoms, 75 k-points, bands at 4 k-points): 8 s on 16 vCPUs (AMD EPYC).", "Our DFT code, r²SCAN DFPT Γ-point phonons, permittivity and Born charges with their ground state (24 atoms, 48 k-points, further k-points of its own for the field's response): 1.9 min on 16 vCPUs (AMD EPYC).", "pydefect, finite-size charge corrections, 26 runs: 2 to 5 s each on 4 vCPUs, summing to 62 s.", "Our DFT code, r²SCAN single point, 7 runs (72 atoms, 1 k-point): from 27 s to 1.8 min (spin-polarised, charged cell) on 4 vCPUs (Intel Xeon), summing to 6.0 min.", "Our DFT code, r²SCAN single point with band energies (24 atoms, 75 k-points, bands at 13 k-points): 31 s on 4 vCPUs (Intel Xeon).", "Its runs, timed or not, include those on the perfect crystal, and any on an element, but not those behind its hull of competing phases."]}}